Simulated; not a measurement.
{"material": "amorphous SiO₂/largely crystalline HfO₂ with an oxide layer of 50% Ga and 50% Ti", "family": "dipole layers between amorphous silica and largely crystalline hafnia", "design": {"dopant": "Ga", "codopant": "Ti", "share": 50}, "added_cations_1e14_per_cm2": {"Ga": 3.63, "Ti": 3.63}, "method": "Learned potentials made this structure. NEP89 quenched the two films, and PET-MAD relaxed them, and then, with every mass set to 25 u, melted the middle of the stack at 5000 K, held it at 3200 K for 4.5 ps, cooled it to 1400 K in 9 ps and then to 100 K, and relaxed it. r²SCAN at 500 eV (PAW, Γ point, dipole correction) then relaxed it for up to 12 steps, towards 0.12 eV/Å. Atoms tagged 0 stayed where the potentials put them, and those tagged 2 moved as one body. The undoped stacks' and crystalline oxides' values were calculated beforehand in the DFT code, with the same PAW files. A threshold shift is the vacuum step of a blank, which is the same stack with a layer of HfO₂, less this stack's.", "check_against_measurements": "This method missed its check: for six elements, differences between mean shifts were 0.32 V off, where 0.25 was allowed and predicting no change gives 0.44. That supports a large change's direction, and not its size. The other quantities are unchecked. No measured shift was compared for Ga. Measured with Ti alone, in other stacks: about +0.25 V for 1 nm of its oxide (Maeng et al., Applied Physics Letters 96, 082905, 2010).", "limits": "There is no silicon channel, gate metal or fixed charge, and the layer was put at the interface by hand. The potentials have no explicit long-range electrostatics. PET-MAD's energies favour large dipoles more than r²SCAN's do, so it probably exaggerates differences between layers. The slab's free faces can set its gap. The melt's height is fixed by an assumed volume for each oxide, which the added thickness mostly repeats.", "note": "This is one small glass. Its step scatters from glass to glass by 0.6 to 1.2 V, depending on the layer, so only the mean of many is a prediction. A state's shares are as the DFT code divides it among the atoms, and another division would give other shares.", "zero_of_the_shifts": "The blank only adds HfO₂ to HfO₂, which should shift nothing, yet its vacuum step lies 0.26 ± 0.05 V from that of the stack with no layer, for an unknown cause. So the zero of these shifts is unsure by about that much, and those from the blank were mostly more negative than the measured ones.", "threshold_shift_of_all_cells_V": {"mean": 0.102, "standard_error": 0.063, "cells": 127, "mean_from_the_stack_with_no_layer": 0.364}, "r2SCAN": {"vacuum_step_hafnia_less_silica_eV": -0.478, "slab_gap_eV": 2.807, "highest_filled_state_shares": {"O": 0.96, "Si": 0.0, "Hf": 0.04, "Ga": 0.0, "Ti": 0.0}, "lowest_empty_state_shares": {"O": 0.23, "Si": 0.01, "Hf": 0.01, "Ga": 0.0, "Ti": 0.75}, "threshold_shift_V": -0.488, "largest_force_left_eV_per_angstrom": 0.104, "dopants": {"Ga": {"effective_coordination_number": 4.12, "oxygen_bond_angstrom": 1.85, "share_of_its_oxygens_on_Si": 0.2, "share_of_its_oxygens_on_Hf": 0.67}, "Ti": {"effective_coordination_number": 4.15, "oxygen_bond_angstrom": 1.861, "share_of_its_oxygens_on_Si": 0.29, "share_of_its_oxygens_on_Hf": 0.5}}, "Si_O_Si_bridges": 43, "oxygens_on_one_Si": 9, "O_O_bonds": 0}, "HSE06_on_that_structure": {"vacuum_step_hafnia_less_silica_eV": -0.528, "slab_gap_eV": 4.065}, "structure_from_the_learned_potentials": {"cell_angstrom": [10.5, 10.5, 29.0], "elements": "O Si Si Si O O O Si O O O O O O O Si O O Si Si O O Si O O Si O O Si O Si O Si O Si O O O Si O O O O O Si Si O O O Si O O O O Si O O Si O O O O O Si O Si O Si Si Si O O O O Hf O O O Hf Hf O Hf O Hf Hf O O Hf O O O O Hf O O O O Hf Hf O O O Hf O O Hf O O O O Hf O Hf Hf O O Hf Hf Hf O O O O O O O O O Hf O O Hf Hf Hf Hf O O O O Hf O O O O Ga Ga O O Ga O Ti O Ga O O O O O O O Ti O O Ti O Ti", "tags": "0001010110010101001110110111000101111000000100001001010101111010110001011212121111122222121211121222222211212221121212112122121111212212112221111111111111111111111111", "positions_angstrom": [[7.743, 0.365, 5.78], [9.655, 6.299, 8.399], [7.18, 1.645, 6.655], [8.153, 6.505, 11.006], [1.966, 5.513, 5.982], [2.656, 3.82, 9.916], [10.245, 7.582, 7.614], [2.602, 9.646, 10.56], [3.668, 0.188, 11.329], [6.762, 8.245, 5.586], [7.498, 1.3, 8.233], [9.441, 10.405, 10.069], [8.402, 5.485, 7.748], [4.463, 1.673, 13.733], [0.429, 5.288, 8.32], [8.344, 9.567, 10.952], [3.124, 0.401, 7.006], [3.268, 7.054, 7.744], [9.479, 8.043, 13.1], [2.695, 4.543, 11.342], [8.649, 6.536, 12.659], [9.973, 4.476, 6.029], [5.3, 6.003, 11.339], [5.47, 7.073, 12.514], [5.882, 6.712, 7.573], [8.42, 5.33, 14.179], [6.867, 5.54, 10.981], [7.013, 10.3, 10.4], [1.796, 0.036, 7.876], [5.55, 1.588, 6.456], [4.544, 6.226, 8.331], [1.2, 10.273, 11.046], [3.195, 3.532, 8.423], [9.356, 6.189, 10.0], [0.934, 2.389, 12.581], [8.542, 3.279, 16.485], [10.429, 2.316, 13.871], [1.057, 1.199, 8.771], [6.973, 10.341, 8.782], [4.412, 6.795, 5.446], [4.245, 4.676, 7.949], [9.366, 8.758, 5.594], [4.045, 2.17, 8.532], [4.251, 4.823, 11.773], [7.913, 9.271, 6.175], [8.308, 4.665, 6.351], [7.144, 5.593, 5.547], [2.264, 9.379, 8.922], [9.9, 5.39, 14.756], [2.872, 6.86, 6.167], [5.365, 10.351, 8.424], [4.724, 6.527, 9.907], [7.734, 9.245, 7.823], [2.761, 8.21, 11.227], [6.051, 6.814, 5.961], [0.16, 2.086, 11.18], [7.751, 3.126, 6.325], [3.567, 0.582, 12.958], [8.752, 9.406, 12.519], [2.337, 7.047, 13.585], [7.919, 8.042, 10.605], [1.903, 3.441, 7.411], [8.085, 3.784, 13.845], [0.908, 4.65, 6.888], [1.791, 5.871, 11.271], [1.81, 7.244, 12.108], [0.64, 10.018, 6.905], [0.274, 8.526, 6.414], [4.538, 0.976, 7.574], [0.306, 0.792, 10.194], [1.712, 7.989, 5.776], [1.942, 1.161, 13.116], [8.834, 7.733, 19.512], [2.248, 5.774, 21.732], [10.146, 2.153, 19.405], [10.221, 2.279, 21.526], [5.896, 8.954, 17.741], [2.249, 9.275, 21.735], [4.932, 2.254, 19.265], [4.696, 5.781, 19.425], [4.846, 0.314, 16.334], [9.96, 5.738, 19.393], [2.925, 9.066, 17.07], [3.714, 9.274, 23.133], [6.379, 0.531, 22.031], [7.494, 2.282, 21.734], [4.966, 5.78, 21.549], [6.379, 7.528, 22.031], [0.79, 2.462, 17.865], [5.009, 0.528, 23.506], [8.57, 5.874, 17.83], [7.825, 4.031, 23.55], [9.981, 9.486, 19.458], [0.282, 8.954, 17.641], [0.916, 4.1, 19.894], [7.491, 9.28, 21.736], [0.844, 0.473, 19.947], [3.714, 2.273, 23.133], [8.971, 2.279, 23.114], [10.263, 7.529, 23.48], [7.823, 0.532, 23.548], [10.22, 5.778, 21.526], [3.713, 5.774, 23.131], [4.966, 9.279, 21.55], [0.882, 7.454, 19.803], [2.156, 3.855, 18.111], [2.566, 7.523, 23.549], [8.891, 3.859, 19.36], [2.566, 4.024, 23.549], [5.01, 7.525, 23.506], [1.134, 0.524, 22.014], [0.979, 9.508, 14.855], [2.033, 7.516, 18.1], [1.134, 4.024, 22.011], [6.033, 0.535, 19.937], [2.566, 0.523, 23.554], [7.368, 4.147, 18.07], [8.971, 5.778, 23.113], [5.128, 2.24, 15.641], [3.671, 0.428, 19.062], [10.265, 4.026, 23.482], [1.537, 7.17, 16.09], [10.262, 0.528, 23.481], [5.01, 4.027, 23.507], [6.155, 7.511, 19.902], [4.967, 2.281, 21.55], [6.178, 4.037, 19.842], [6.297, 8.906, 14.803], [4.887, 9.353, 19.466], [3.662, 3.946, 19.545], [2.249, 2.272, 21.735], [7.348, 7.482, 18.199], [1.134, 7.525, 22.011], [8.97, 9.278, 23.114], [2.801, 8.378, 15.028], [7.493, 5.779, 21.734], [6.067, 5.809, 17.927], [8.177, 9.009, 16.869], [7.824, 7.528, 23.548], [6.379, 4.029, 22.032], [10.219, 9.278, 21.526], [9.661, 0.599, 15.659], [8.947, 0.584, 19.036], [3.628, 7.665, 19.431], [3.809, 5.343, 15.977], [0.742, 5.548, 15.902], [0.299, 7.862, 12.219], [7.228, 6.125, 14.861], [3.187, 0.455, 17.286], [1.928, 3.63, 12.447], [8.576, 2.358, 15.044], [3.34, 5.794, 17.794], [5.855, 7.177, 14.285], [3.683, 2.452, 17.459], [2.14, 1.143, 15.946], [9.395, 8.075, 14.675], [5.062, 4.167, 15.504], [4.347, 6.993, 15.345], [6.184, 2.541, 17.669], [0.737, 5.587, 17.838], [6.49, 9.942, 16.163], [2.172, 4.389, 15.939], [3.548, 9.711, 13.785], [0.904, 0.814, 14.831], [7.021, 1.319, 15.306], [9.843, 9.261, 16.064]]}, "structure_after_r2SCAN": {"cell_angstrom": [10.5, 10.5, 29.0], "elements": "O Si Si Si O O O Si O O O O O O O Si O O Si Si O O Si O O Si O O Si O Si O Si O Si O O O Si O O O O O Si Si O O O Si O O O O Si O O Si O O O O O Si O Si O Si Si Si O O O O Hf O O O Hf Hf O Hf O Hf Hf O O Hf O O O O Hf O O O O Hf Hf O O O Hf O O Hf O O O O Hf O Hf Hf O O Hf Hf Hf O O O O O O O O O Hf O O Hf Hf Hf Hf O O O O Hf O O O O Ga Ga O O Ga O Ti O Ga O O O O O O O Ti O O Ti O Ti", "tags": "0001010110010101001110110111000101111000000100001001010101111010110001011212121111122222121211121222222211212221121212112122121111212212112221111111111111111111111111", "positions_angstrom": [[7.743, 0.365, 5.78], [9.655, 6.299, 8.399], [7.18, 1.645, 6.655], [8.137, 6.494, 10.948], [1.966, 5.513, 5.982], [2.67, 3.775, 9.918], [10.245, 7.582, 7.614], [2.619, 9.686, 10.529], [3.692, 0.271, 11.179], [6.762, 8.245, 5.586], [7.498, 1.3, 8.233], [9.449, 10.393, 10.032], [8.402, 5.485, 7.748], [4.563, 1.721, 13.55], [0.429, 5.288, 8.32], [8.354, 9.54, 10.907], [3.124, 0.401, 7.006], [3.268, 7.054, 7.744], [9.546, 8.005, 13.0], [2.718, 4.586, 11.293], [8.672, 6.53, 12.567], [9.973, 4.476, 6.029], [5.335, 5.986, 11.299], [5.567, 7.07, 12.44], [5.882, 6.712, 7.573], [8.508, 5.313, 14.055], [6.88, 5.496, 10.9], [7.024, 10.298, 10.395], [1.796, 0.036, 7.876], [5.55, 1.588, 6.456], [4.544, 6.226, 8.331], [1.203, 10.271, 11.039], [3.195, 3.532, 8.423], [9.374, 6.185, 9.988], [0.971, 2.452, 12.487], [8.674, 3.292, 16.295], [10.47, 2.33, 13.76], [1.057, 1.199, 8.771], [6.973, 10.341, 8.782], [4.412, 6.795, 5.446], [4.245, 4.676, 7.949], [9.366, 8.758, 5.594], [4.045, 2.17, 8.532], [4.269, 4.83, 11.747], [7.913, 9.271, 6.175], [8.308, 4.665, 6.351], [7.144, 5.593, 5.547], [2.264, 9.379, 8.922], [10.027, 5.352, 14.521], [2.872, 6.86, 6.167], [5.365, 10.351, 8.424], [4.732, 6.534, 9.892], [7.734, 9.245, 7.823], [2.84, 8.266, 11.197], [6.051, 6.814, 5.961], [0.172, 2.115, 11.112], [7.751, 3.126, 6.325], [3.635, 0.65, 12.81], [8.794, 9.366, 12.456], [2.39, 7.008, 13.457], [7.896, 8.028, 10.53], [1.903, 3.441, 7.411], [8.139, 3.789, 13.675], [0.908, 4.65, 6.888], [1.871, 5.932, 11.079], [1.864, 7.257, 11.99], [0.64, 10.018, 6.905], [0.274, 8.526, 6.414], [4.538, 0.976, 7.574], [0.307, 0.785, 10.182], [1.712, 7.989, 5.776], [2.025, 1.258, 12.974], [8.95, 7.735, 19.276], [2.377, 5.767, 21.488], [10.266, 2.15, 19.162], [10.35, 2.272, 21.281], [5.995, 8.938, 17.506], [2.378, 9.268, 21.49], [5.058, 2.254, 19.043], [4.814, 5.783, 19.192], [4.961, 0.325, 16.147], [10.076, 5.73, 19.163], [3.035, 9.08, 16.865], [3.844, 9.266, 22.888], [6.508, 0.524, 21.786], [7.623, 2.275, 21.488], [5.096, 5.773, 21.304], [6.508, 7.521, 21.786], [0.908, 2.452, 17.614], [5.139, 0.52, 23.26], [8.686, 5.872, 17.616], [7.954, 4.024, 23.305], [10.069, 9.502, 19.235], [0.413, 8.972, 17.442], [1.044, 4.092, 19.646], [7.621, 9.273, 21.491], [0.953, 0.468, 19.694], [3.844, 2.266, 22.888], [9.1, 2.272, 22.869], [10.393, 7.522, 23.235], [7.952, 0.524, 23.304], [10.349, 5.771, 21.281], [3.842, 5.767, 22.886], [5.095, 9.272, 21.305], [1.002, 7.433, 19.573], [2.263, 3.854, 17.885], [2.696, 7.516, 23.304], [9.012, 3.851, 19.13], [2.696, 4.017, 23.304], [5.139, 7.518, 23.261], [1.264, 0.517, 21.769], [1.062, 9.522, 14.64], [2.148, 7.514, 17.897], [1.264, 4.017, 21.766], [6.155, 0.531, 19.682], [2.695, 0.516, 23.309], [7.484, 4.156, 17.858], [9.1, 5.771, 22.868], [5.23, 2.268, 15.465], [3.782, 0.435, 18.857], [10.394, 4.018, 23.237], [1.628, 7.197, 15.894], [10.391, 0.521, 23.236], [5.139, 4.02, 23.262], [6.278, 7.514, 19.66], [5.096, 2.274, 21.305], [6.304, 4.034, 19.609], [6.439, 8.92, 14.624], [4.999, 9.351, 19.236], [3.785, 3.949, 19.31], [2.378, 2.265, 21.49], [7.469, 7.478, 17.969], [1.263, 7.518, 21.766], [9.099, 9.271, 22.868], [2.906, 8.406, 14.845], [7.622, 5.772, 21.489], [6.176, 5.81, 17.694], [8.293, 9.043, 16.698], [7.954, 7.521, 23.303], [6.508, 4.022, 21.787], [10.349, 9.271, 21.281], [9.753, 0.595, 15.497], [9.047, 0.599, 18.802], [3.749, 7.667, 19.207], [3.913, 5.357, 15.769], [0.86, 5.567, 15.672], [0.338, 7.83, 12.082], [7.351, 6.119, 14.791], [3.294, 0.465, 17.088], [1.878, 3.759, 12.406], [8.662, 2.361, 14.863], [3.445, 5.798, 17.58], [5.986, 7.179, 14.198], [3.8, 2.45, 17.239], [2.29, 1.138, 15.717], [9.513, 8.004, 14.571], [5.17, 4.191, 15.292], [4.443, 7.027, 15.189], [6.297, 2.554, 17.44], [0.845, 5.58, 17.603], [6.608, 9.964, 15.985], [2.287, 4.404, 15.717], [3.615, 9.761, 13.602], [0.986, 0.824, 14.682], [7.117, 1.333, 15.114], [9.958, 9.259, 15.894]]}, "run_times": ["melt and quench of 2 cells with the learned potential PET-MAD, 64 runs (166 atoms): 3,446 to 5,649 s each on 4 vCPUs (AMD EPYC).", "r²SCAN relaxation, 128 runs (166 atoms): 92 to 744 s each on 16 vCPUs (AMD EPYC, Intel Xeon).", "HSE06 single point, 4 runs (166 atoms): 446 to 1,304 s each on 16 vCPUs (AMD EPYC, Intel Xeon)."]}